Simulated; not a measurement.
{"formula": "Tl2Co(SeO4)2·6H2O", "space_group": "P2_1/c", "property": "orbital make-up of the electronic states", "method": {"name": "r²SCAN+U (U = 2.3 eV on Co), with Löwdin's projections of the states", "program": "our DFT code", "known_error": "In our tests on eleven compounds of Cr to Ni, VASP's U, which acts on other orbitals than our DFT code's, gave the d states 1 to 9 points more of the valence edge, in one made the lowest empty state another band's, and moved the d states' centre up by up to 0.4 eV and the anion's p down by up to 0.6 in the five where those were compared, while another choice of orbitals often changes a share by 10 to 60% of itself."}, "notes": ["Our DFT code projects the states on free atoms' orbitals, made orthogonal by Löwdin's method, and our own script averages over energy, so counts and shares are approximate.", "A shell's centre is the mean energy of the middle 80% of its filled states, over all its element's atoms, and its marks are the means around their 10% and 90% points. Its count includes its share of the bonds, so a formally empty shell has one too.", "What a shell has below the lowest energy that is counted, as in the 2s bands of N, O and F, is left out, so its count can be short.", "Energies are from the valence-band top, and states are counted down to −12 eV, or −17 for Tl 6s. A shell may have gaps between its marks, so its centre is a mean and needn't be a level. Weight in a distant band can pull a mark far out, and the centre too.", "The U lowers the filled states of the shell that it acts on and raises the empty ones, so these figures depend on its size.", "The shares of the highest filled and the lowest empty state are means over any states that are degenerate with them. Those within 0.3 eV can differ, since a flatter band nearby can outweigh that state.", "The rest of the states lies in shells that aren't named, such as most elements' outer s, or in no orbital, as between the atoms. Most metals' empty p shells aren't projected on, so their neighbours' counts and shares take in part of that weight.", "These states are calculated without spin–orbit coupling, which would split Se 4p and Tl 6p.", "The remaining notes are on the crystal's structure and ground state.", "In our tests on oxides, the gap in r²SCAN with a U missed measured ones by 0.5 eV on average, and was about as often too wide as too narrow.", "With spin–orbit coupling a gap in r²SCAN+U is usually too narrow, so it needn't be nearer the real one than the gap without.", "r²SCAN+U can choose the wrong magnetic order, or give one to a crystal that really has none."], "caution": "The crystal's structure or ground state is in some doubt; see the notes after the results.", "structure": {"cell": {"a": 6.321, "b": 12.502, "c": 9.335, "beta": 104.84}, "sites": [["Tl", "4e", 0.3435, 0.1588, 0.6381], ["Co", "2a", 0, 0, 0], ["H", "4e", -0.0026, 0.1872, 0.8569], ["H", "4e", 0.0708, 0.5969, 0.7639], ["H", "4e", 0.0962, 0.1217, 0.249], ["H", "4e", 0.3169, 0.0831, 0.2158], ["H", "4e", 0.3308, 0.6407, 0.5249], ["H", "4e", 0.3342, 0.5589, 0.398], ["Se", "4e", 0.2689, 0.6328, 0.0888], ["O", "4e", 0.0347, 0.6764, 0.1158], ["O", "4e", 0.026, 0.1125, 0.8348], ["O", "4e", 0.1667, 0.1064, 0.1693], ["O", "4e", 0.2279, 0.5635, 0.9349], ["O", "4e", 0.2933, 0.5669, 0.4921], ["O", "4e", 0.3946, 0.5549, 0.2278], ["O", "4e", 0.4303, 0.7358, 0.083]], "relaxed_in": "r²SCAN+U (U = 2.3 eV on Co)", "starting_structure": "a calculated one from the Materials Project"}, "values": {"filled_shells": {"Tl 6s": {"electrons_per_atom": 2.0, "centre_eV": -2.84, "lower_mark_eV": -4.7, "upper_mark_eV": -0.8}, "Tl 6p": {"electrons_per_atom": 0.4, "centre_eV": -2.96, "lower_mark_eV": -6.5, "upper_mark_eV": -1.6}, "Co 3d": {"electrons_per_atom": 7.2, "centre_eV": -1.93, "lower_mark_eV": -5.1, "upper_mark_eV": -0.1}, "H 1s": {"electrons_per_atom": 0.4, "centre_eV": -7.52, "lower_mark_eV": -8.5, "upper_mark_eV": -4.7}, "Se 4p": {"electrons_per_atom": 1.4, "centre_eV": -5.89, "lower_mark_eV": -7.0, "upper_mark_eV": -4.5}, "O 2p": {"electrons_per_atom": 4.9, "centre_eV": -3.58, "lower_mark_eV": -7.5, "upper_mark_eV": -1.3}}, "shares_within_0.3_eV_of_the_valence_band_top_percent": {"Co 3d": 87, "O 2p": 10, "the rest": 1}, "shares_within_0.3_eV_of_the_conduction_band_bottom_percent": {"Co 3d": 69, "Tl 6p": 15, "O 2p": 7, "H 1s": 2, "the rest": 7}, "shares_of_the_highest_filled_state_percent": {"Co 3d": 83, "O 2p": 14, "Tl 6s": 1, "the rest": 1}, "shares_of_the_lowest_empty_state_percent": {"Tl 6p": 46, "Co 3d": 21, "O 2p": 13, "H 1s": 4, "the rest": 17}, "other_spins_edge_below_the_valence_band_top_eV": 0.37, "other_spins_edge_above_the_conduction_band_bottom_eV": 0.06, "top_and_bottom_have_opposite_spins": false}, "ground_state": {"method": "r²SCAN+U", "program": "our DFT code", "energy_above_hull_meV_per_atom": 0, "magnetic_order": "ferromagnetic", "kind_of_order_is_decided_in_this_method": false}, "notes_on_the_results": {"notes": ["The remaining notes are on the crystal's structure and ground state.", "The magnetic order is undecided, since the lowest states are too close to rank with confidence.", "The electrons with a U may settle in several states, and this is the lowest that a search found in this cell.", "The ground state's band edges weren't searched for again with spin–orbit coupling, so its gap with that may be too wide."]}, "run_times": {"this_property": ["Our DFT code, r²SCAN+U single point with density of states (62 atoms, 36 k-points, 270-point k-mesh for the density of states, spin-polarised): 5.5 min on 16 vCPUs (AMD EPYC)."]}}